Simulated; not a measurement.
{"formula": "MnCu5", "space_group": "C2/m", "property": "magnetocrystalline anisotropy and orbital moments", "method": {"name": "r²SCAN with spin–orbit coupling, in the projected form, by second variation, summed by tetrahedra", "program": "dft", "known_error": "On 20 ferromagnetic metals in our tests, given their measured structures and orders, it had the measured easy direction for 16 and the anisotropy constant within a factor of two for 10, but another order can reverse its sign. r²SCAN has no unique form for spins that can tilt. On 60 random magnets with small cells, in the DFT code but with smearing, older PAW data and coarser k-meshes, the spin–orbit part in its multicollinear form, which we trust less, differed from the projected form's by a median of 21%, and had the other sign for 6. In the projected form, second variation came within 10% of self-consistent runs for 56 of the 58 of those that had both."}, "notes": ["The anisotropy field is 2K/M, the magnetic hardness is √(K/μ₀M²), and the bound on the energy product is for a coercivity as large as that field.", "The anisotropy is for 0 K, and includes the dipolar energy. We haven't tested the orbital moments against measurements.", "An element's sites are numbered as they come in the structure.", "The remaining notes are on the crystal's structure and ground state.", "r²SCAN can give a metal moments that are too large, or that the real one lacks, and can choose the wrong order."], "structure": {"cell": {"a": 4.462, "b": 7.7, "c": 4.451, "beta": 109.97}, "sites": [["Mn", "2a", 0, 0, 0], ["Cu", "2d", 0, 0.5, 0.5], ["Cu", "4g", 0, 0.3337, 0], ["Cu", "4h", 0, 0.1706, 0.5]], "relaxed_in": "r²SCAN", "starting_structure": "a calculated one from the Alexandria database"}, "values": {"anisotropy_constant_MJ_per_m3": 0.073, "anisotropy_energy_meV_per_magnetic_atom": 0.033, "easy_axis": "[1 0 0.40]", "hard_axis": "[−0.07 0 1]", "direction_is_clear_of_the_k_point_error": true, "anisotropy_field_T": 0.28, "magnetic_hardness_parameter": 0.46, "bound_on_the_energy_product_kJ_per_m3": 84, "spin_magnetisation_T": 0.66, "orbital_moments_μB": {"spins along [1 0 0.40]": {"Mn": 0.011, "Cu1": 0.002, "Cu2": 0.004, "Cu3": 0.004}, "spins along b": {"Mn": 0.012, "Cu1": 0.004, "Cu2": 0.005, "Cu3": 0.004}}}, "ground_state": {"method": "r²SCAN", "program": "dft", "energy_above_hull_meV_per_atom": 26, "magnetic_order": "ferromagnetic"}, "notes_on_the_results": {"notes": ["Spin–orbit coupling is added to the collinear state by second variation. In r²SCAN the spin moments within atomic spheres are Mn 3.82, Cu1 0.04, Cu2 0.05, Cu3 0.04 μB.", "The easiest direction is [1 0 0.40]. Spins along b cost 0.0325 meV per magnetic atom more, and along [−0.07 0 1], the hardest, 0.0369. The barrier between the first two is K = 0.073 MJ/m³, to within about 0.003 from the k-points and how they are summed.", "In meV per magnetic atom, the energy along b less that along [1 0 0.40] is made of +0.0287 from spin–orbit coupling in second variation with smearing, +0.0020 from removing the smearing and +0.0018 from the dipolar fields between the atoms (without a sample's shape). Half the change in each element's spin–orbit energy is Mn −0.0206, Cu +0.0482. That splits what two elements cause together equally between them, and would add up to the first part if second order were exact.", "Orbital moments are means over a site's atoms, projected on orthogonalised (Löwdin) atomic orbitals, in second variation, and positive where parallel to the atom's spin.", "The dipolar part is summed over the spin density of the run without spin–orbit coupling. It leaves out each atom's field on itself, taking an atom to be all the points that lie nearest to it. With touching spheres as the atoms, it would be +0.0022 meV per magnetic atom, in place of +0.0018.", "In its projected form, r²SCAN sees the spin density only along the direction that is being tested, so a tilt of the spins away from that direction has no exchange field.", "The finest k-mesh has 4,200 points. The directions' energies are summed on it by tetrahedra, which have no smearing but converge more slowly with the k-mesh. The density, the spin and orbital moments and the elements' shares have a Gaussian smearing of 0.1 eV. The PAW data and the cutoff, of 528 eV, are the defaults of the DFT code."]}, "run_times": {"this_property": ["r²SCAN single point (6 atoms, 525 k-points, spin-polarised): 15 s on 4 vCPUs (Intel Xeon).", "NumPy and SciPy, dipolar sum over the spin density: 2 s on 4 vCPUs (Intel Xeon).", "r²SCAN single point with force-theorem magnetic anisotropy, continued from the converged state (6 atoms, 525 k-points, 4,200-point k-mesh for the non-self-consistent bands, spin-polarised): 2.8 min on 4 vCPUs (Intel Xeon).", "Together these used 12 vCPU-minutes."]}}